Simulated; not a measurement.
{"formula": "CsZn2(BO3)F2", "space_group": "R32", "property": "electric field gradients and quadrupole couplings", "method": {"name": "r²SCAN", "program": "dft", "known_error": "In our tests on 74 crystals, 83 quadrupole couplings of various elements lay typically 10% from the measured ones, and within 25% four times in five, though small ones can be far off."}, "notes": ["The gradients are for atoms at rest. Vzz is the tensor's principal value of largest size. A coupling is the size of eQVzz/h, for the isotope's tabulated quadrupole moment Q (Stone, IAEA, INDC(NDS)-0833, 2021).", "The remaining notes are on the crystal's structure and ground state.", "The gap in r²SCAN is typically 20 to 30% too narrow, by our tests."], "caution": "Some of these results are doubtful; see the notes after them.", "values": {"sites": {"Cs": {"Vzz_1e21_V_per_m2": 12.9, "asymmetry": 0.0, "isotope": "133Cs", "quadrupole_coupling_size_MHz": 1.07, "highest_NQR_line_MHz": 0.229}, "Zn": {"Vzz_1e21_V_per_m2": -2.33, "asymmetry": 0.0, "isotope": "67Zn", "quadrupole_coupling_size_MHz": 6.88, "highest_NQR_line_MHz": 2.06}, "B": {"Vzz_1e21_V_per_m2": 2.58, "asymmetry": 0.0, "Vzz_axis": "along c", "isotope": "11B", "quadrupole_coupling_size_MHz": 2.53, "highest_NQR_line_MHz": 1.26}, "O": {"Vzz_1e21_V_per_m2": -5.89, "asymmetry": 0.98, "isotope": "17O", "quadrupole_coupling_size_MHz": 3.65, "highest_NQR_line_MHz": 0.968}, "F": {"Vzz_1e21_V_per_m2": 7.98, "asymmetry": 0.0}}}, "structure": {"cell": {"a": 4.964, "c": 22.202}, "sites": [["Cs", "3a", 0, 0, 0], ["Zn", "6c", 0, 0, 0.199], ["B", "3b", 0, 0, 0.5], ["O", "9e", 0.2765, 0, 0.5], ["F", "6c", 0, 0, 0.2834]], "relaxed_in": "r²SCAN", "starting_structure": "a calculated one from the Open Quantum Materials Database"}, "ground_state": {"method": "r²SCAN", "program": "dft", "energy_above_hull_meV_per_atom": 14, "magnetic_order": "none"}, "notes_on_the_results": {"notes": ["By Löwdin's projections, B's p orbital along the axis of Vzz holds 0.54 electrons, and the two across it 0.63 each on average. These counts move charge from anions to cations, so they compare only between sites with like neighbours, and to about 0.03 electron. In our tests an imbalance of under 0.2 electron followed the gradient poorly.", "Where the asymmetry is near 1, Vzz's sign and axis say little."]}, "run_times": {"this_property": ["r²SCAN single point with electric field gradients (9 atoms, 256 k-points): 17 s on 4 vCPUs (Intel Xeon).", "r²SCAN single point (9 atoms, 256 k-points): 19 s on 4 vCPUs (Intel Xeon).", "Together these used 2.4 vCPU-minutes."]}}